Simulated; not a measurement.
{"formula": "Sr2CuO2Cl2", "space_group": "I4/mmm", "property": "relaxed structure and ground state", "method": {"name": "revPBE+D3", "program": "dft", "in_general": "The crystal is relaxed with density functional theory in a plane-wave PAW code, using revPBE+D3, with spin. That is revPBE, a GGA functional, with the D3(BJ) correction for dispersion forces. DFT starts from a learned potential's guess (PET-MAD or PET-OMat) where that lies near the starting structure, and from the starting structure too where the guess goes far. A few collinear magnetic orders are tried wherever a moment survives, and the relaxation keeps the starting symmetry unless such an order lowers it. All this is at 0 K, for perfectly ordered crystals, without zero-point energy, spin–orbit coupling or a Hubbard U."}, "structure": {"cell": {"a": 3.966, "c": 15.565}, "sites": [["Sr", "4e", 0, 0, 0.3911], ["Cu", "2a", 0, 0, 0], ["O", "4c", 0, 0.5, 0], ["Cl", "4e", 0, 0, 0.1849]], "relaxed_in": "revPBE+D3", "starting_structure": "a measured one from the Crystallography Open Database", "before_relaxation": {"space_group": "I4/mmm", "cell": {"a": 3.975, "c": 15.618}, "sites": [["Sr", "4e", 0, 0, 0.3922], ["Cu", "2a", 0, 0, 0], ["O", "4c", 0, 0.5, 0], ["Cl", "4e", 0, 0, 0.1832]]}}, "values": {"volume_Å3_per_atom": 17.49, "density_g_per_cm3": 4.64, "formation_energy_eV_per_atom": -2.158, "band_gap_eV": 0.0, "magnetic_order": "none"}, "measured": ["Measured at an unlisted temperature: a = 3.975 Å and c = 15.618 Å (Grande and Müller-Buschbaum, Zeitschrift für anorganische und allgemeine Chemie, 1975; COD 2002194). The relaxed volume is 0.8% smaller. In the measured cell, the relaxed fractional coordinates put every atom within 0.03 Å of its measured place."], "notes_on_the_results": {"notes": ["Relaxed Sr₂CuO₂Cl₂: space group I4/mmm, 7 atoms in the primitive cell, 17.49 Å³ per atom, 4.64 g/cm³", "Neighbours: Sr has 4 O at 2.61 Å and 5 Cl (4 at 3.04 and 1 at 3.21 Å). Cu has 4 O at 1.98 Å and 2 Cl at 2.88 Å [CuO₄Cl₂ octahedron, uneven bonds]. O has 2 Cu at 1.98 Å (180° apart) and 4 Sr at 2.61 Å. Cl has 1 Cu at 2.88 Å and 5 Sr (4 at 3.04 and 1 at 3.21 Å). The shortest Sr–Cu distance is 3.28 Å, Sr–Sr 3.39 Å and Cu–Cu 3.97 Å.", "Formation energy: −2.158 eV per atom, from fcc Sr (space group Fm-3m), fcc Cu (space group Fm-3m), O₂ molecules and Cl₂ molecules.", "Magnetism: no moments. Weak ones appear on a coarse mesh of k-points, but not on the finest.", "Band gap (revPBE+D3): none, so it is a metal. The density of states at the Fermi level, averaged over about 0.1 eV, is 0.12 per eV per atom."]}, "run_times": {"this_calculation": ["revPBE+D3 single point, 11 runs: from 5 s (7 atoms, 64 k-points, spin-polarised) to 29 s (7 atoms, 800 k-points, spin-polarised) on 4 vCPUs (Intel Xeon), summing to 2.4 min.", "revPBE+D3 relaxation (7 atoms, 400 k-points, spin-polarised, 6 steps): 17 s on 4 vCPUs (Intel Xeon).", "revPBE+D3 single point with band energies (7 atoms, 400 k-points, bands at 172 k-points): 16 s on 4 vCPUs (Intel Xeon).", "s-dftd3, D3 dispersion energies at several volumes (7 atoms): 1 s on 4 vCPUs (Intel Xeon).", "Together these used 12 vCPU-minutes."]}}